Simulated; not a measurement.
{"step": "CoCp(CO)2* → CoCp(CO)* + CO*", "abbreviations": {"Cp": "cyclopentadienyl, C5H5"}, "face": "CoSi(100)", "about": "Part of a network of reactions for the thermal atomic layer deposition of CoSi on itself. The slab was cut from the crystal at rev-vdW-DF2's lattice (a = 4.419 Å), and is 7.5 Å thick, with its lowest 50% of atoms held and Co and Si outermost. In rev-vdW-DF2 it had the lowest surface energy, by only 1 to 3%, of 29 endings of 6 low-index faces that aren't polar, each in its smallest cell, at chemical potentials midway between those of the film's equilibria with its two neighbouring solids. In rev-vdW-DF2's tests of this slab with Cl, CO and an adatom, a finer k-mesh than the energies' moved an energy of adsorption by up to 0.008 eV (0.5%), a wider cell (where the site was the same) by 0.005 eV (0.3%), and more held layers by 0.01 eV (0.7%), where the percentages are of those energies' mean size. The clean slab has no moment in rev-vdW-DF2, but r²SCAN+rVV10 has a magnetic state that is 20 meV an atom lower, which isn't used.", "method": "Plane-wave PAW DFT in our DFT code. rev-vdW-DF2 made the structures and vibrations, from starts that learned potentials proposed, and r²SCAN+rVV10, optB88-vdW and RPBE are single points on those structures. optB88-vdW is close kin to rev-vdW-DF2, so their agreement shows little, and RPBE has no dispersion, so it binds large fragments too weakly. A star marks what is adsorbed. Each fragment is alone in its cell on a clean face, where a film that grows is crowded and rough. Energies are electronic, with no zero-point energy unless they say so. The slab is Co64Si64, with its lowest 64 atoms held, in a cell of 1.56 nm² by 25 Å, with a dipole correction. Its k-mesh is 2×2 shifted for structures and 2×2 shifted for energies, which are extrapolated from a Gaussian smearing of 0.2 eV. Each energy had a search for lower electronic states. rev-vdW-DF2's also tested for a magnet, and the other methods have spin only where it found one. Wavenumbers are with the slab held still, so by the reduced mass the stretch of a bond to one of its atoms is too low, by up to about half where that atom is much the lighter. Reactants and products are each at their lowest found, and apart, from runs that aren't among those timed here. For a metal complex that any cycle doses, a whole silane, H2, O2, O3 and N2O, that is only among the forms in which it lands from the gas. Free molecules and solids were relaxed in rev-vdW-DF2 too, in cells and meshes of their own, and each method has one cutoff for them and the slab. Atoms count as bonded within 1.22 times the sum of their covalent radii plus 0.1 Å, and hollows of different stacking aren't told apart.", "search": "The learned potential PET-MAD began 18 scans and 40 guesses with the bonds half made, and refined the lowest, which it also tried at 24 other places. Another learned potential climbed from 32 copies of the lowest tops. DFT tried 2 of the lowest paths, and a lower one may exist. Moves between sites and conformers are taken to be faster than the step. One calculator jumped between all these structures, which is the likely cause of any warning on its trajectory's energy.", "known_errors": ["Against 15 barriers of small molecules on Ru, Rh, Ir and NiAl, derived from measurements (three are those of functionals that match molecular beams, one of them RPBE), the mean absolute error was 0.41 eV (46% of the mean size) in rev-vdW-DF2, 0.50 (55%) in r²SCAN+rVV10, 0.35 (39%) in optB88-vdW and 0.16 (18%) in RPBE. On average rev-vdW-DF2 put the 7 from the gas 0.56 eV (77%) too low, the 5 splittings on the surface 0.29 eV (31%) too low and the 3 recombinations 0.28 eV (22%) too high. In rev-vdW-DF2, 29 differences between them of over 0.2 eV (0.87 on average) were 58% off, and 86% had the right sign. So rev-vdW-DF2 missed our pass mark (0.2 eV and 25%, with differences under 50% off and 85% right in sign). RPBE met it. Trends between faces are barely tested. No measured case had a halogen, a precursor or a large ligand, or was on Mo or a silicide.", "In all 26 whole reactions that were checked against tabulated enthalpies (of metal halides, carbonyls and RuO₄), all four methods put the way from the gaseous precursor to the film too far uphill, by a mean 1.6 to 1.9 eV a molecule (47% to 57% of the mean size). Their spread doesn't show this error, and how it's shared among the steps is unknown.", "A random 162 steps were searched again on PET-MAD alone, about three times as hard and from another seed. In rev-vdW-DF2 its top was over 0.1 eV lower (about 14% of a typical barrier) in 24, and that much higher in 11. Only 10 of the lower ones were converged saddles that lead to the products, and those were at most 0.5 eV lower.", "As a test of the program alone, VASP made r²SCAN+rVV10 single points on the same structures for 1099 steps of smaller fragments without spin. Its barriers differed from our DFT code's by a mean 0.004 eV (0.6% of their mean size), and by at most 0.03."], "outcome": "The top is a saddle that was converged on DFT's forces, with a negative curvature along its mode. DFT relaxations from its two sides gave the structures before and after it. Those could stop at 0.05 eV/Å, so either may be a shelf and no true minimum.", "top_above_the_reactants_eV": {"rev-vdW-DF2": 0.24, "r²SCAN+rVV10": 0.32, "optB88-vdW": 0.36, "RPBE": 0.53, "range": "0.29 eV, 80% of their mean size (0.12 eV without RPBE)"}, "top_above_the_free_molecule_eV": {"rev-vdW-DF2": -1.98, "r²SCAN+rVV10": -2.18, "optB88-vdW": -1.91, "RPBE": -0.26, "range": "1.92 eV, 121% of their mean size (0.27 eV without RPBE)", "signs": "agree"}, "reaction_energy_eV": {"rev-vdW-DF2": -1.27, "r²SCAN+rVV10": -1.41, "optB88-vdW": -1.16, "RPBE": -1.19, "range": "0.25 eV, 20% of their mean size (0.25 eV without RPBE)", "signs": "agree"}, "rates": {"about": "By transition-state theory, at kT/h over the highest in free energy of the top and the two sides, with no tunnelling, diffusion or count of equivalent paths. Where two fragments meet, a constant is per site, and is to be multiplied by both coverages. The adsorbate's atoms vibrate harmonically on a rigid slab, with imaginary modes and those under 50 cm⁻¹ raised to that, which understates the entropy of what is loosely bound.", "°C": [200, 300, 400], "forward": {"rev-vdW-DF2_zero_point_change_to_the_top_eV": -0.07, "rev-vdW-DF2_prefactor_over_the_top_at_300_°C_per_s": "3.0e+12", "log10_rate_constant_per_s": {"rev-vdW-DF2": [10.6, 10.9, 11.2], "r²SCAN+rVV10": [9.7, 10.2, 10.6], "optB88-vdW": [9.3, 9.9, 10.3], "RPBE": [7.5, 8.4, 9.0], "range": [3.1, 2.5, 2.2], "range_without_RPBE": [1.3, 1.0, 0.9]}}, "backward": {"rev-vdW-DF2_zero_point_change_to_the_top_eV": -0.03, "rev-vdW-DF2_prefactor_over_the_top_at_300_°C_per_s": "3.4e+12", "log10_rate_constant_per_s": {"rev-vdW-DF2": [-3.3, -0.5, 1.5], "r²SCAN+rVV10": [-5.7, -2.5, -0.2], "optB88-vdW": [-3.3, -0.5, 1.4], "RPBE": [-5.4, -2.3, -0.1], "range": [2.4, 2.0, 1.7], "range_without_RPBE": [2.4, 2.0, 1.7]}}, "from_the_gas": {"about": "Of an ideal gas that is trapped at every collision, and then either leaves or takes this step, on 15 sites a nm².", "collisions_per_site_and_s_at_10_Pa": [6000.0, 5500.0, 5000.0], "log10_chance_per_collision": {"rev-vdW-DF2": [0.0, 0.0, 0.0], "r²SCAN+rVV10": [0.0, 0.0, 0.0], "optB88-vdW": [0.0, 0.0, 0.0], "RPBE": [-3.0, -3.4, -3.7], "range": [3.0, 3.4, 3.7], "range_without_RPBE": [0.0, 0.0, 0.0]}}}, "in_rev-vdW-DF2": {"apart": {"CoCp(CO)2*": "Co to 1 Co and 1 Si; C to 1 Co", "CoCp(CO)*": "Co to 2 Co and 1 Si; C to 1 Co", "CO*": "C to 1 Co"}, "along_the_path": {"before": {"eV_against_the_top_on_the_structures_mesh": -0.03, "parting_Co1–C12_Å": 2.07, "bonded": "Co to 2 Co and 1 Si; C to 1 Co (×3)"}, "top": {"eV_against_the_top_on_the_structures_mesh": 0.0, "parting_Co1–C12_Å": 2.4, "bonded": "Co to 2 Co and 1 Si; C to 1 Co (×3)"}, "after": {"eV_against_the_top_on_the_structures_mesh": -0.89, "parting_Co1–C12_Å": 2.84, "bonded": "Co to 3 Co and 2 Si; C to 1 Co (×3); C to 1 Si"}}, "at_the_top": {"bonds_to_the_slab_Å": {"Co1–Si(s)": [2.37], "Co1–Co(s)": [2.55, 2.65], "C6–Co(s)": [2.12], "C8–Co(s)": [2.06], "C12–Co(s)": [1.76]}, "own_bonds_Å": {"Co1–C2": 1.96, "Co1–C4": 2.09, "C2–C4": 1.45, "C4–C6": 1.46, "C6–C8": 1.43, "Co1–C10": 2.28, "C2–C10": 1.43, "C8–C10": 1.51, "C12–O13": 1.17, "Co1–C14": 1.75, "C14–O15": 1.16}, "bader_charge_e": -0.46, "bader_charges_e": {"Co1": 0.43, "C2": -0.09, "C4": -0.09, "C6": -0.12, "C8": -0.13, "C10": -0.15, "C12": 0.8, "O13": -1.12, "C14": 0.84, "O15": -1.13}, "work_function_eV": {"clean": 4.79, "with_it": 4.65}, "d_band_centre_of_the_bonded_atoms_when_clean_eV": -1.15, "largest_move_of_a_slab_atom_Å": 0.23, "wavenumbers_cm-1": "59i 49 57 77 86 100 127 140 171 180 260 305 351 420 428 445 468 497 504 574 623 733 759 769 804 837 865 894 934 972 1011 1038 1057 1225 1268 1301 1343 1376 1887 1927 3044 3094 3097 3108 3119", "structure_Å": "Co1 0.00 0.00 1.59; C2 -0.05 -0.96 3.30; H3 -0.52 -0.38 4.09; C4 1.34 -0.94 2.89; H5 2.11 -0.30 3.32; C6 1.64 -2.19 2.20; H7 2.63 -2.65 2.28; C8 0.42 -2.91 2.01; H9 0.31 -3.98 2.20; C10 -0.66 -1.98 2.51; H11 -1.70 -2.28 2.62; C12 -2.26 0.74 1.84; O13 -2.70 0.77 2.92; C14 0.33 1.57 2.29; O15 0.43 2.54 2.92; Co(s) 0.46 0.12 -0.92; Si(s) -1.07 -1.39 0.00; Co(s) -2.05 0.76 0.09; Co(s) 1.13 -2.42 0.15"}}, "notes": ["Whatever has over nine atoms other than H is in a wider cell than the rest. Each energy is taken against its own cell's clean slab."], "run_times": ["a search for a fragment's poses with the learned potential PET-MAD (143 atoms): 3,022 s on 16 vCPUs (AMD EPYC).", "a search for a step's saddles with the learned potential PET-MAD (143 atoms): 3,346 s on 16 vCPUs (AMD EPYC).", "rev-vdW-DF2 search for a saddle and its ends in our DFT code, with the learned potential PET-MAD choosing the steps, 2 runs (143 atoms): 1,773 to 2,552 s each on 16 vCPUs (AMD EPYC).", "rev-vdW-DF2 relaxation of a slab in our DFT code (128 atoms): 64 s on 16 vCPUs (AMD EPYC).", "rev-vdW-DF2 single point on a slab in our DFT code, with a search for lower electronic states, 3 runs (128 to 143 atoms): 55 to 2,289 s each on 16 vCPUs (AMD EPYC).", "r²SCAN+rVV10 single point on a slab in our DFT code, with a search for lower electronic states, 2 runs (128 to 143 atoms): 196 to 327 s each on 16 vCPUs (AMD EPYC).", "optB88-vdW single point on a slab in our DFT code, with a search for lower electronic states, 2 runs (128 to 143 atoms): 63 to 85 s each on 16 vCPUs (AMD EPYC).", "RPBE single point on a slab in our DFT code, with a search for lower electronic states, 2 runs (128 to 143 atoms): 44 to 77 s each on 16 vCPUs (AMD EPYC).", "searches for saddles and their ends with a learned potential, and not DFT (143 atoms): 27 s on one shared H100.", "rev-vdW-DF2 force constants of an adsorbate by finite differences in our DFT code, 3 runs (143 atoms): 1,459 to 1,606 s each on 16 vCPUs (AMD EPYC)."]}